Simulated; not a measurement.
{"formula": "In2TeS2", "space_group": "I4_1md", "property": "core-level shift in X-ray photoemission", "of": {"line": "In 3d", "reference": "indium, in space group 139"}, "method": {"name": "r²SCAN without spin–orbit coupling, with a core electron taken out of one atom in a supercell of 40 atoms, and the valence electrons relaxed (ΔSCF). Our own script subtracts the reference crystal's result", "program": "VASP 6.6.1, with our DFT code and pydefect 0.10.1 for a charged supercell's images", "known_error": "In our tests on 31 lines of mostly covalent crystals with a gap and no oxygen or halogen, it missed the measured shifts by 0.3 eV on average, usually too high, and by about 0.9 in diamond, AlN and ZnS, while in ionic oxides most shifts were about 1 eV too high."}, "notes": ["The hole leaves the supercell charged. The screening part includes a correction of +0.34 eV for its periodic images, with the electrons' permittivity of 5.3 to 5.6 that our DFT code gives in r²SCAN.", "Counted from the valence band's top, as the known error's measurements of such crystals are too, a shift tells as much of that top as of the atom's charge. Counted from the Fermi level, as most spectra are, the line would lie higher by up to that top's real distance from the conduction band. The top is r²SCAN's, whose error differs between kinds of state, so a small shift between two crystals with unlike tops may be the functional's.", "If the valence band's top is mainly of the p states of Te, spin–orbit coupling would raise it, and the shift with it, by tenths of an eV.", "A positive shift is a higher binding energy than the reference's. The initial-state part is from the level's depth in the ground state, and the screening part is positive where the hole is screened less well than in the reference. Satellites, vibrations and surfaces are left out.", "The level's depth is from the crystal's own cell, and the screening part from two runs of the supercell with the same settings, with the hole and without. There the hole's atom is a species of its own, and the others may have softer PAW files.", "The reference was calculated at its measured structure.", "The remaining notes are on the crystal's structure and ground state.", "The gap in r²SCAN+rVV10 is typically 20 to 30% too narrow, by our tests."], "values": {"binding_energy_from_the_valence_band_top_eV": 444.03, "binding_energy_shift_eV": 0.13, "initial_state_part_eV": -0.84, "screening_part_eV": 0.96, "counted_from": "the valence band's top", "reference_counted_from": "the Fermi level"}, "structure": {"cell": {"a": 7.53, "c": 10.926}, "sites": [["In", "8b", 0, 0.2286, 0], ["Te", "4a", 0, 0, 0.5843], ["S", "8b", 0, 0.2555, 0.2255]], "relaxed_in": "r²SCAN+rVV10", "starting_structure": "a calculated one, made by putting other elements into a structure from the Materials Project or the Crystallography Open Database and relaxing it with the learned potential PET-OMat"}, "ground_state": {"method": "r²SCAN+rVV10", "program": "our DFT code", "energy_above_hull_meV_per_atom": 35, "magnetic_order": "none"}, "run_times": {"this_property": ["Our DFT code, r²SCAN DFPT permittivity and Born charges with their ground state (10 atoms, 75 k-points, further k-points of its own for the field's response): 29 s on 16 vCPUs (AMD EPYC).", "pydefect, image-charge correction: 3 s on 4 vCPUs (AMD EPYC).", "Its runs, timed or not, include those on its reference."]}}